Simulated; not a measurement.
{"formula": "PmZn3P3", "space_group": "P6_3/mmc", "property": "relaxed structure and formation energy", "method": {"name": "r²SCAN", "program": "our DFT code", "known_error": "On compounds of trivalent lanthanides with 4f in the core in our tests, it missed measured volumes by 1.5% and five formation enthalpies by 0.1 eV per atom on average. Its competing phases and elements may have used any of our builds. Put on one zero, their energies agreed within 0.13 meV per atom in nine of ten, but about one magnetic run in fifty ended in another state."}, "notes": ["A learned potential took the relaxation's first steps, and DFT finished it. No distortion of lower symmetry was looked for, except any that an order of spins or orbitals brings, so the crystal may be unstable against one.", "The hull is built from a list of measured and predicted phases of these elements, in the same method. Most of those were relaxed by a learned potential and then loosely by DFT, which in a few left the potential's cell as it was.", "The density takes Pm's mass number as 145.", "A label such as Zn1 counts that element's sites, in the structure's order.", "The formation energy is relative to double hcp Pm, hcp Zn and black P (measured enthalpies usually start from red P or else from white P, which lies higher).", "Our list of phases has no other structure of this formula, so none was compared.", "Pm is calculated as trivalent, with its 4f electrons held in the core, so their moment and levels are left out. Its PAW file is pslibrary's, regenerated with an added f projector that was set by agreement with VASP.", "Holding 4f in the core leaves false steps in formation energy from one lanthanide to the next. The energy above the hull mostly cancels these steps. A frozen 4f shell overstates the lanthanides' contraction. In our r²SCAN tests against measured cells, insulators' volumes were typically 2% too large with Pr or Nd and 1 to 2% too small with Dy to Tm, against 0.5% too large with Y, La or Lu.", "Promethium has no stable isotope, so this crystal is radioactive."], "caution": "Some of these results are doubtful; see the notes after them.", "values": {"formation_energy_eV_per_atom": -0.739, "energy_above_hull_meV_per_atom": 0, "band_gap_eV": 0.22, "gap_is_direct": false, "least_direct_gap_eV": 1.29, "density_g_per_cm3": 5.18, "volume_Å3_per_atom": 19.86, "magnetic_order_without_4f_moments": "none", "dimensions_of_bonding": 3, "is_polar": false, "nearest_neighbours_Å": {"Zn–P": 2.32, "Pm–P": 2.9}, "neighbours": {"Pm": "6 P at 2.90 Å [PmP₆ octahedron]", "Zn1": "3 P at 2.32 Å [ZnP₃ trigonal plane]", "Zn2": "4 P (1 at 2.40 and 3 at 2.46 Å) [ZnP₄ tetrahedron]", "P1": "5 Zn (3 at 2.32 and 2 at 2.40 Å)", "P2": "3 Zn at 2.46 Å and 3 Pm at 2.90 Å"}, "shortest_distances_of_other_pairs_Å": {"Zn–Zn": 3.33, "Pm–Zn": 3.48}, "lowest_mixture_of_other_formulas": [{"formula": "Zn3P2", "space_group": "P4_2/nmc", "share_of_atoms": 0.714, "formation_energy_eV_per_atom": -0.277, "structure_is_from": "the Materials Project"}, {"formula": "PmP", "space_group": "Fm-3m", "share_of_atoms": 0.286, "formation_energy_eV_per_atom": -1.816, "structure_is_by_analogy": true}], "energy_above_that_mixture_meV_per_atom": -23}, "structure": {"cell": {"a": 4.01, "c": 19.971}, "sites": [["Pm", "2a", 0, 0, 0], ["Zn", "2c", "1/3", "2/3", 0.25], ["Zn", "4f", "1/3", "2/3", 0.6299], ["P", "2d", "1/3", "2/3", 0.75], ["P", "4f", "1/3", "2/3", 0.0877]], "relaxed_in": "r²SCAN", "before_relaxation": {"source": "a guess, made by putting other elements into another crystal's structure, and relaxing or resizing it with learned potentials", "space_group": "P6_3/mmc", "cell": {"a": 4.022, "c": 20.015}, "sites": [["Pm", "2a", 0, 0, 0], ["Zn", "2c", "1/3", "2/3", 0.25], ["Zn", "4f", "1/3", "2/3", 0.6292], ["P", "2d", "1/3", "2/3", 0.75], ["P", "4f", "1/3", "2/3", 0.087]]}}, "notes_on_the_results": {"notes": ["With a gap as narrow as this crystal's, r²SCAN can put the wrong valley lowest, as it does in Ge.", "Through its 6 P, Pm shares edges with 6 Pm and 6 Zn, and corners with 6 Zn. Through its 3 P, Zn1 shares corners with 12 Zn (Zn–P–Zn 90 to 120°). Through its 4 P, Zn2 shares edges with 3 Pm, and corners with 3 Pm and 10 Zn (Zn–P–Zn 90 to 180°).", "The relaxed crystal is itself among the listed phases, one built by analogy with a form of CeZn₃P₃.", "No moments survive from a start with parallel spins.", "The band gap is indirect, from Γ to M. The least direct gap lies at Γ.", "In r²SCAN, a gap as narrow as this crystal's is often half the real one, or less."]}, "run_times": {"relaxation_and_ground_state": ["The learned potential PET-OMat, first guess at the structure, which DFT may not use (14 atoms): 10 s on 4 vCPUs (AMD EPYC).", "Our DFT code, r²SCAN single point, 5 runs (14 atoms): from 9 s (72 k-points, light settings) to 25 s (200 k-points) on 4 vCPUs (Intel Xeon), summing to 73 s.", "Our DFT code, r²SCAN relaxation (14 atoms, 98 k-points, 5 steps): 17 s on 4 vCPUs (Intel Xeon).", "Our DFT code, r²SCAN single point with band energies (14 atoms, 128 k-points, bands at 67 k-points): 11 s on 16 vCPUs (Intel Xeon).", "Our DFT code, r²SCAN single point with band energies (14 atoms, 128 k-points, bands at 18 k-points): 11 s on 4 vCPUs (Intel Xeon).", "Together these used 10 vCPU-minutes."]}}